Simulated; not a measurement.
{"formula": "Ru2MnGa", "space_group": "Fm-3m", "property": "plasma frequency and Fermi velocity", "method": {"name": "r²SCAN", "program": "The DFT code and BoltzTraP2 26.3.1", "known_error": "In our tests on 28 metals, its plasma frequencies missed the measured ones by 13% in the median and were mostly too high, most of all in the magnets Fe and FeSn, at 1.7 and 2.6 times the measured."}, "notes": ["BoltzTraP2 interpolated the bands from 213 irreducible k-points. The sums over the Fermi surface are at 300 K, without spin–orbit coupling, averaged over magnetic domains. The plasma frequency is Drude's, unscreened. All electrons are taken to have one mean free path λ, which isn't calculated. Correlations that make electrons heavier are left out.", "These are the figures of the magnetic order that is given, and can change much with that order.", "The remaining notes are on the crystal's structure and ground state.", "r²SCAN can give a metal moments that are too large, or that the real one lacks, and can choose the wrong order."], "structure": {"cell": {"a": 5.96}, "sites": [["Ru", "8c", 0.25, 0.25, 0.25], ["Mn", "4a", 0, 0, 0], ["Ga", "4b", 0.5, 0.5, 0.5]], "relaxed_in": "r²SCAN", "starting_structure": "a calculated one from the Materials Cloud three-dimensional crystals database, as copied in the data set Massive Atomic Diversity"}, "values": {"plasma_frequency_eV": 2.99, "rms_fermi_velocity_1e5_m_per_s": 3.22, "resistivity_times_mean_free_path_1e-16_ohm_m2": 18.6}, "ground_state": {"method": "r²SCAN", "program": "dft", "energy_above_hull_meV_per_atom": 0, "magnetic_order": "antiferromagnetic"}, "run_times": {"this_property": ["r²SCAN single point with band energies, 3 runs (8 atoms, 864 k-points, spin-polarised): from 30 s (bands at 213 k-points) to 50 s (bands at 320 k-points) on 16 vCPUs (AMD EPYC), summing to 2.2 min.", "BoltzTraP2, band interpolation and Boltzmann transport, 2 runs (8 atoms, 14 bands): 3 s (98 irreducible k-points) and 4 s (213 irreducible k-points) on 4 vCPUs (AMD EPYC).", "Together these used 35 vCPU-minutes."]}}